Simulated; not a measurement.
{"formula": "Ba2Ag3ZnSn4", "space_group": "P-4m2", "property": "relaxed structure and formation energy", "method": {"name": "r²SCAN", "program": "dft", "known_error": "On alloys and other crystals with few anions or none in our tests, it missed measured formation enthalpies by 0.05 eV per atom and volumes by 1.5% on average. Its competing phases and elements may have used any of our builds. Put on one zero, their energies agreed within 0.13 meV per atom in nine of ten, but about one magnetic run in fifty ended in another state."}, "notes": ["A learned potential took the relaxation's first steps, and DFT finished it. No distortion of lower symmetry was looked for, except any that an order of spins or orbitals brings, so the crystal may be unstable against one.", "The values with spin–orbit coupling rest on a further run, with no atom moved. All the others leave it out.", "The hull is built from a list of measured and predicted phases of these elements, in the same method. Most of those were relaxed by a learned potential and then loosely by DFT, which in a few left the potential's cell as it was.", "In our tests the cohesive energies of 22 transition metals missed by 0.4 eV per atom on average, and a compound carries its elements' errors in proportion.", "The states at the Fermi level are averaged over about 0.1 eV.", "A label such as Ag1 counts that element's sites, in the structure's order.", "The formation energy is relative to bcc Ba, fcc Ag, hcp Zn and grey Sn.", "Our list of phases has no other structure of this formula, so none was compared.", "r²SCAN puts grey tin, the reference for Sn, about 0.1 eV per atom too far below white tin, the metal (against the real difference in Mehl et al., arXiv:2010.07168). So a metal's formation energy can be about 0.1 eV too high for each Sn atom, as our fit to measured intermetallics also finds, with a wide scatter. That changes its energy above the hull only where elemental Sn is a competing phase."], "structure": {"cell": {"a": 4.758, "c": 11.708}, "sites": [["Ba", "2g", 0, 0.5, 0.2429], ["Ag", "1a", 0, 0, 0], ["Ag", "2g", 0, 0.5, 0.6363], ["Zn", "1b", 0.5, 0.5, 0], ["Sn", "1c", 0.5, 0.5, 0.5], ["Sn", "1d", 0, 0, 0.5], ["Sn", "2g", 0, 0.5, 0.8739]], "relaxed_in": "r²SCAN", "before_relaxation": {"source": "a calculated one from the Alexandria database", "space_group": "P-4m2", "cell": {"a": 4.806, "c": 11.779}, "sites": [["Ba", "2g", 0, 0.5, 0.2423], ["Ag", "1a", 0, 0, 0], ["Ag", "2g", 0, 0.5, 0.6369], ["Zn", "1b", 0.5, 0.5, 0], ["Sn", "1c", 0.5, 0.5, 0.5], ["Sn", "1d", 0, 0, 0.5], ["Sn", "2g", 0, 0.5, 0.8741]]}}, "values": {"formation_energy_eV_per_atom": -0.425, "energy_above_hull_meV_per_atom": 16, "cohesive_energy_eV_per_atom": 3.14, "band_gap_eV": 0.0, "states_at_fermi_level_per_eV_per_atom": 0.4, "unenhanced_sommerfeld_coefficient_mJ_per_K2_per_mol_of_atoms": 0.95, "density_g_per_cm3": 7.13, "volume_Å3_per_atom": 26.51, "magnetic_order": "none", "formation_energy_with_spin_orbit_eV_per_atom": -0.426, "band_gap_with_spin_orbit_eV": 0.0, "states_at_fermi_level_with_spin_orbit_per_eV_per_atom": 0.4, "dimensions_of_bonding": 3, "is_polar": false, "nearest_neighbours_Å": {"Ag–Sn": 2.78, "Zn–Sn": 2.8, "Ba–Sn": 3.63}, "neighbours": {"Ba": "8 Sn (4 at 3.63 and 4 at 3.84 Å), 6 Ag (4 at 3.65 and 2 at 3.71 Å) and 2 Zn at 3.71 Å [1 more Sn at 4.32 Å]", "Ag1": "4 Sn at 2.80 Å, 4 Zn at 3.36 Å and 4 Ba at 3.71 Å", "Ag2": "5 Sn (1 at 2.78 and 4 at 2.86 Å) and 4 Ba at 3.65 Å", "Zn": "4 Sn at 2.80 Å, 4 Ag at 3.36 Å and 4 Ba at 3.71 Å", "Sn1 and Sn2": "4 Ag at 2.86 Å, 4 Sn at 3.36 Å and 4 Ba at 3.84 Å [distorted cuboctahedron]", "Sn3": "3 Ag (1 at 2.78 and 2 at 2.80 Å), 2 Zn at 2.80 Å and 4 Ba at 3.63 Å [1 more Ba at 4.32 Å]"}, "lowest_mixture_of_other_formulas": [{"formula": "BaAg2Sn2", "space_group": "I4/mmm", "share_of_atoms": 0.75, "formation_energy_eV_per_atom": -0.432, "structure_is_from": "the Materials Project"}, {"formula": "BaZn2Sn2", "space_group": "P4/nmm", "share_of_atoms": 0.25, "formation_energy_eV_per_atom": -0.467, "structure_is_from": "the Materials Project"}], "energy_above_that_mixture_meV_per_atom": 16}, "notes_on_the_results": {"notes": ["No lower state came from starting with parallel spins."]}, "run_times": {"relaxation_and_ground_state": ["The learned potential PET-MAD, first guess at the structure, which DFT may not use (10 atoms): 12 s on 4 vCPUs (AMD EPYC).", "r²SCAN single point, 5 runs (10 atoms): from 13 s (128 k-points, light settings) to 36 s (384 k-points) on 4 vCPUs (AMD EPYC), summing to 1.8 min.", "r²SCAN relaxation (10 atoms, 144 k-points, 6 steps): 14 s on 16 vCPUs (AMD EPYC).", "r²SCAN single point with band energies (10 atoms, 192 k-points, bands at 104 k-points): 18 s on 16 vCPUs (AMD EPYC).", "r²SCAN single point with density of states (10 atoms, 72 k-points, 576-point k-mesh for the density of states): 38 s on 4 vCPUs (AMD EPYC).", "r²SCAN+SOC single point with density of states (10 atoms, 72 k-points, 576-point k-mesh for the density of states): 31 s on 16 vCPUs (AMD EPYC).", "Together these used 27 vCPU-minutes."]}}